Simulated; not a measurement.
{"formula": "Zr4AuAs", "space_group": "P4/mcc", "property": "plasma frequency and Fermi velocity", "method": {"name": "r²SCAN", "program": "The DFT code and BoltzTraP2 26.3.1", "known_error": "In our tests on 28 metals, its plasma frequencies missed the measured ones by 13% in the median and were mostly too high, most of all in the magnets Fe and FeSn, at 1.7 and 2.6 times the measured."}, "notes": ["BoltzTraP2 interpolated the bands from 1397 irreducible k-points. The sums over the Fermi surface are at 300 K, without spin–orbit coupling. The plasma frequency is Drude's, unscreened. All electrons are taken to have one mean free path λ, which isn't calculated. Correlations that make electrons heavier are left out."], "structure": {"cell": {"a": 6.661, "c": 5.545}, "sites": [["Zr", "8m", 0.1584, 0.3495, 0], ["Au", "2a", 0, 0, 0.25], ["As", "2c", 0.5, 0.5, 0.25]], "relaxed_in": "r²SCAN", "starting_structure": "a calculated one from the Alexandria database"}, "values": {"plasma_frequency_eV": 3.2, "rms_fermi_velocity_1e5_m_per_s": 3.37, "resistivity_times_mean_free_path_1e-16_ohm_m2": 18.1, "lowest_plasma_frequency_eV": 2.59, "highest_plasma_frequency_eV": 4.16, "resistivity_times_mean_free_path_along_best_axis_1e-16_ohm_m2": 12.9, "resistivity_times_mean_free_path_along_worst_axis_1e-16_ohm_m2": 22.5}, "ground_state": {"method": "r²SCAN", "program": "dft", "energy_above_hull_meV_per_atom": 61, "magnetic_order": "none"}, "notes_on_the_results": {"notes": ["The plasma frequency is 2.59 eV in the ab plane and 4.16 along c, with a root mean square of 3.20. On their own k-mesh, these sums have 0.71 states per eV and atom at the Fermi level.", "The resistivity times λ is 22.5 × 10⁻¹⁶ Ω m² in the ab plane and 12.9 along c, with a harmonic mean of 18.1."]}, "run_times": {"this_property": ["r²SCAN single point with band energies (12 atoms, 180 k-points, bands at 42 k-points): 32 s on 4 vCPUs (Intel Xeon).", "r²SCAN single point with band energies, 8 runs (12 atoms, 180 k-points): from 12 s (bands at 90 k-points) to 53 s (bands at 1,397 k-points) on 16 vCPUs, summing to 3.7 min.", "BoltzTraP2, band interpolation and Boltzmann transport, 5 runs (12 atoms): from 3 s (8 bands, 42 irreducible k-points) to 15 s (10 bands, 1,397 irreducible k-points) on 4 vCPUs (Intel Xeon), summing to 29 s.", "Together these used 64 vCPU-minutes."]}}